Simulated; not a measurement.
{"material": "amorphous SiO₂/largely crystalline HfO₂ with an oxide layer of 50% Gd and 50% Yb", "family": "dipole layers between amorphous silica and largely crystalline hafnia", "design": {"dopant": "Gd", "codopant": "Yb", "share": 50}, "added_cations_1e14_per_cm2": {"Gd": 3.63, "Yb": 3.63}, "method": "Learned potentials made this structure. NEP89 quenched the two films, and PET-MAD relaxed them, and then, with every mass set to 25 u, melted the middle of the stack at 5000 K, held it at 3200 K for 4.5 ps, cooled it to 1400 K in 9 ps and then to 100 K, and relaxed it. r²SCAN in VASP at 420 eV (PAW, Γ point, dipole correction) then relaxed it for up to 12 steps, towards 0.12 eV/Å. Atoms tagged 0 stayed where the potentials put them, and those tagged 2 moved as one body. A threshold shift is the vacuum step of a blank, which is the same stack with a layer of HfO₂, less this stack's. The learned potential is poor for open 4f shells, so it melted Y in place of Gd, and only the DFT relaxation tells the two apart. There Gd is trivalent, with its 4f electrons held in the core, so their levels are left out of the gap. The learned potential is poor for open 4f shells, so it melted Lu in place of Yb, and only the DFT relaxation tells the two apart. There Yb is trivalent, with its 4f electrons held in the core, so their levels are left out of the gap. Our DFT code has no PAW file of Eu, Gd or Yb with 4f in the core, so VASP calculated these cells. The undoped ones are our DFT code's.", "check_against_measurements": "This method missed its check: for six elements, differences between mean shifts were 0.32 V off, where 0.25 was allowed and predicting no change gives 0.44. That supports a large change's direction, and not its size. The other quantities are unchecked. Measured with Gd alone, in other stacks: about −0.35 V from a cap of unknown dose, though +0.11 V without the gate's silicon overlayer (Caraveo-Frescas et al., Applied Physics Letters, 2012). No measured shift was compared for Yb.", "limits": "There is no silicon channel, gate metal or fixed charge, and the layer was put at the interface by hand. The potentials have no explicit long-range electrostatics. PET-MAD's energies favour large dipoles more than r²SCAN's do, so it probably exaggerates differences between layers. The slab's free faces can set its gap. The melt's height is fixed by an assumed volume for each oxide, which the added thickness mostly repeats.", "note": "This is one small glass. Its step scatters from glass to glass by 0.6 to 1.2 V, depending on the layer, so only the mean of many is a prediction. A state's shares are of its weight inside VASP's PAW spheres, and another division would give other shares.", "zero_of_the_shifts": "The blank only adds HfO₂ to HfO₂, which should shift nothing, yet its vacuum step lies 0.26 ± 0.05 V from that of the stack with no layer, for an unknown cause. So the zero of these shifts is unsure by about that much, and those from the blank were mostly more negative than the measured ones.", "threshold_shift_of_all_cells_V": {"mean": -0.424, "standard_error": 0.083, "cells": 128, "mean_from_the_stack_with_no_layer": -0.159}, "r2SCAN": {"vacuum_step_hafnia_less_silica_eV": -0.33, "slab_gap_eV": 4.064, "highest_filled_state_shares": {"O": 0.94, "Si": 0.0, "Hf": 0.06, "Yb": 0.0, "Gd": 0.0}, "lowest_empty_state_shares": {"O": 0.46, "Si": 0.3, "Hf": 0.01, "Yb": 0.1, "Gd": 0.13}, "threshold_shift_V": -1.594, "largest_force_left_eV_per_angstrom": 0.171, "dopants": {"Gd": {"effective_coordination_number": 5.95, "oxygen_bond_angstrom": 2.303, "share_of_its_oxygens_on_Si": 0.41, "share_of_its_oxygens_on_Hf": 0.64}, "Yb": {"effective_coordination_number": 5.11, "oxygen_bond_angstrom": 2.204, "share_of_its_oxygens_on_Si": 0.39, "share_of_its_oxygens_on_Hf": 0.56}}, "Si_O_Si_bridges": 42, "oxygens_on_one_Si": 12, "O_O_bonds": 0}, "structure_from_the_learned_potentials": {"cell_angstrom": [10.5, 10.5, 29.0], "elements": "O O O O O Si O Si O O O O Si O Si O Si O Si O O O O Si O Si Si Si O Si O O O Si O Si Si O Si Si O O Si O O Si O Si O O O O O O O Si Si O O O O Si O O O O O O Si O O Si O O O O Hf O Hf Hf Hf Hf O O O O O O O Hf O O O O O O Hf O Hf Hf O O O O O O Hf O O O O Hf O Hf O O O Hf O Hf O O O O Hf O O O O O Hf Hf Hf O O Hf Hf O O Hf O Hf Hf Hf O Yb Yb O Yb O O Gd O Gd Yb O O O O Gd O Gd O O", "tags": "11101000101010011001111111101001000111111101001000110011101000000100001011211122222121222121112122121111212211212121222222112212221211111211211211111111111111111111", "positions_angstrom": [[3.252, 2.172, 9.805], [2.569, 7.806, 9.846], [5.961, 1.112, 15.594], [7.817, 4.798, 7.874], [9.467, 3.064, 11.336], [1.522, 1.25, 6.123], [5.402, 3.393, 7.617], [4.64, 0.647, 6.254], [8.399, 3.563, 14.974], [2.52, 8.545, 5.303], [4.644, 4.815, 9.578], [1.077, 5.396, 6.604], [4.109, 0.826, 9.268], [9.558, 6.74, 7.835], [8.636, 4.002, 6.717], [9.538, 1.202, 9.438], [3.586, 7.536, 11.116], [3.071, 0.876, 6.009], [10.462, 2.067, 8.476], [3.843, 8.978, 11.901], [3.032, 6.391, 12.039], [7.299, 6.28, 9.675], [2.948, 2.424, 12.453], [5.632, 1.596, 14.09], [8.898, 0.371, 11.668], [9.845, 0.436, 14.502], [4.964, 10.121, 11.966], [1.106, 8.886, 6.02], [4.604, 0.52, 13.323], [4.436, 5.568, 5.622], [0.708, 10.421, 5.56], [0.985, 1.314, 11.212], [4.964, 9.688, 5.62], [10.241, 6.297, 6.415], [1.336, 2.779, 5.517], [5.85, 6.796, 15.004], [5.822, 5.792, 10.316], [9.392, 8.475, 16.678], [2.179, 2.48, 11.046], [7.694, 0.093, 12.689], [5.067, 7.213, 10.502], [9.711, 5.287, 9.952], [2.011, 4.146, 6.15], [8.463, 10.096, 14.023], [1.316, 8.785, 7.647], [4.153, 4.334, 8.101], [0.74, 3.153, 9.396], [5.995, 3.208, 6.092], [0.04, 7.7, 5.637], [4.352, 5.691, 7.242], [1.473, 4.051, 11.384], [7.015, 1.528, 13.093], [7.597, 3.036, 5.987], [9.241, 5.176, 5.748], [2.927, 10.252, 9.127], [9.868, 1.458, 11.034], [0.057, 4.075, 10.555], [9.753, 3.099, 7.458], [6.521, 9.635, 12.174], [5.626, 4.54, 5.228], [3.855, 8.33, 7.542], [4.02, 8.399, 5.912], [4.667, 7.1, 5.176], [5.421, 1.825, 5.488], [1.115, 1.322, 7.668], [5.029, 0.463, 10.562], [2.792, 3.655, 7.503], [5.012, 0.698, 7.838], [2.661, 8.774, 8.564], [3.067, 4.83, 5.108], [6.077, 4.985, 11.683], [8.626, 5.834, 8.803], [0.445, 0.407, 18.259], [4.338, 0.67, 18.211], [2.271, 2.088, 23.891], [5.783, 5.643, 20.249], [5.713, 7.0, 18.676], [7.631, 3.235, 17.805], [7.52, 8.485, 23.464], [2.269, 5.899, 22.369], [0.52, 8.486, 23.467], [0.521, 3.235, 23.466], [7.521, 7.012, 22.076], [9.188, 0.415, 20.19], [0.52, 9.737, 21.882], [2.312, 0.093, 20.142], [0.521, 1.764, 22.076], [5.771, 7.34, 23.89], [0.521, 4.487, 21.884], [3.991, 4.863, 16.316], [9.268, 9.779, 23.837], [3.876, 8.182, 18.559], [4.088, 5.616, 18.34], [0.433, 5.83, 18.341], [9.269, 2.088, 23.89], [5.743, 3.145, 19.499], [4.021, 8.485, 23.467], [7.519, 1.762, 22.076], [5.722, 2.131, 17.605], [5.77, 5.899, 22.368], [4.467, 6.027, 14.529], [3.79, 3.227, 17.722], [5.867, 0.437, 20.316], [5.833, 8.451, 20.084], [2.27, 7.338, 23.892], [1.112, 8.424, 18.388], [5.769, 0.65, 22.366], [9.27, 7.338, 23.892], [7.291, 0.482, 18.01], [2.276, 5.76, 20.215], [4.018, 4.485, 21.885], [0.336, 9.685, 19.819], [7.52, 9.736, 21.88], [2.32, 6.828, 18.472], [4.018, 9.735, 21.883], [7.517, 5.782, 18.321], [2.268, 9.78, 23.84], [2.269, 0.65, 22.367], [0.52, 7.013, 22.077], [9.27, 0.65, 22.365], [5.77, 2.089, 23.891], [5.769, 4.531, 23.842], [6.211, 8.341, 14.973], [9.239, 5.63, 20.254], [7.52, 3.234, 23.467], [4.02, 1.763, 22.077], [10.419, 1.743, 13.778], [4.02, 7.012, 22.08], [7.518, 4.486, 21.883], [2.267, 4.53, 23.843], [7.578, 4.306, 19.754], [9.27, 5.899, 22.367], [7.45, 9.678, 19.693], [9.219, 8.426, 19.672], [5.697, 3.74, 16.281], [4.244, 9.852, 19.739], [3.995, 4.163, 19.764], [9.27, 4.528, 23.84], [2.226, 3.178, 19.904], [7.559, 4.721, 16.277], [5.77, 9.78, 23.84], [0.43, 4.304, 19.746], [9.173, 7.072, 18.091], [4.02, 3.234, 23.468], [9.306, 5.764, 16.407], [7.517, 9.578, 16.205], [2.001, 1.207, 14.088], [5.289, 3.137, 13.765], [0.717, 9.646, 16.548], [0.627, 9.919, 14.379], [2.294, 6.143, 16.592], [3.57, 4.59, 13.058], [5.711, 6.352, 16.601], [9.211, 1.744, 18.13], [0.656, 4.742, 16.32], [9.439, 0.581, 16.071], [2.128, 0.825, 16.102], [9.27, 3.142, 19.864], [7.027, 5.769, 14.473], [7.324, 3.943, 13.163], [7.201, 8.314, 17.998], [2.299, 1.671, 18.156], [2.562, 4.024, 15.045], [0.514, 3.235, 17.786]]}, "structure_after_r2SCAN": {"cell_angstrom": [10.5, 10.5, 29.0], "elements": "O O O O O Si O Si O O O O Si O Si O Si O Si O O O O Si O Si Si Si O Si O O O Si O Si Si O Si Si O O Si O O Si O Si O O O O O O O Si Si O O O O Si O O O O O O Si O O Si O O O O Hf O Hf Hf Hf Hf O O O O O O O Hf O O O O O O Hf O Hf Hf O O O O O O Hf O O O O Hf O Hf O O O Hf O Hf O O O O Hf O O O O O Hf Hf Hf O O Hf Hf O O Hf O Hf Hf Hf O Yb Yb O Yb O O Gd O Gd Yb O O O O Gd O Gd O O", "tags": "11101000101010011001111111101001000111111101001000110011101000000100001011211122222121222121112122121111212211212121222222112212221211111211211211111111111111111111", "positions_angstrom": [[3.36, 2.191, 9.767], [2.595, 7.822, 9.864], [6.266, 1.038, 15.578], [7.817, 4.798, 7.874], [9.593, 3.026, 11.372], [1.522, 1.25, 6.123], [5.402, 3.393, 7.617], [4.64, 0.647, 6.254], [8.724, 3.42, 14.824], [2.52, 8.545, 5.303], [4.656, 4.816, 9.577], [1.077, 5.396, 6.604], [4.163, 0.808, 9.278], [9.558, 6.74, 7.835], [8.636, 4.002, 6.717], [9.578, 1.215, 9.474], [3.643, 7.555, 11.119], [3.071, 0.876, 6.009], [10.462, 2.067, 8.476], [3.969, 8.992, 11.9], [3.151, 6.406, 12.074], [7.315, 6.277, 9.678], [3.139, 2.416, 12.402], [5.942, 1.518, 14.084], [9.116, 0.238, 11.635], [10.232, 0.213, 14.381], [5.156, 10.079, 11.939], [1.106, 8.886, 6.02], [4.843, 0.486, 13.308], [4.436, 5.568, 5.622], [0.708, 10.421, 5.56], [1.149, 1.313, 11.093], [4.964, 9.688, 5.62], [10.241, 6.297, 6.415], [1.336, 2.779, 5.517], [6.321, 6.716, 14.951], [5.839, 5.794, 10.323], [9.929, 8.265, 16.646], [2.315, 2.495, 11.036], [7.944, -0.078, 12.686], [5.1, 7.229, 10.449], [9.708, 5.254, 9.963], [2.011, 4.146, 6.15], [8.811, 9.893, 13.952], [1.316, 8.785, 7.647], [4.153, 4.334, 8.101], [0.752, 3.195, 9.322], [5.995, 3.208, 6.092], [0.04, 7.7, 5.637], [4.352, 5.691, 7.242], [1.574, 4.037, 11.324], [7.304, 1.364, 13.103], [7.597, 3.036, 5.987], [9.241, 5.176, 5.748], [2.964, 10.25, 9.126], [10.022, 1.413, 11.067], [0.134, 4.063, 10.531], [9.753, 3.099, 7.458], [6.708, 9.552, 12.122], [5.626, 4.54, 5.228], [3.855, 8.33, 7.542], [4.02, 8.399, 5.912], [4.667, 7.1, 5.176], [5.421, 1.825, 5.488], [1.115, 1.322, 7.668], [5.134, 0.425, 10.535], [2.792, 3.655, 7.503], [5.012, 0.698, 7.838], [2.661, 8.774, 8.564], [3.067, 4.83, 5.108], [6.078, 4.993, 11.701], [8.626, 5.834, 8.803], [0.947, 0.247, 18.136], [4.862, 0.557, 18.156], [2.808, 1.973, 23.793], [6.305, 5.523, 20.177], [6.229, 6.882, 18.631], [8.106, 3.11, 17.714], [8.058, 8.371, 23.366], [2.806, 5.784, 22.27], [1.057, 8.372, 23.368], [1.058, 3.12, 23.368], [8.058, 6.898, 21.978], [9.721, 0.299, 20.102], [1.057, 9.622, 21.783], [2.841, -0.012, 20.054], [1.058, 1.649, 21.978], [6.308, 7.226, 23.792], [1.058, 4.372, 21.785], [4.502, 4.764, 16.275], [9.805, 9.665, 23.739], [4.427, 8.059, 18.522], [4.615, 5.499, 18.278], [0.984, 5.734, 18.282], [9.806, 1.973, 23.792], [6.254, 3.035, 19.44], [4.558, 8.371, 23.369], [8.056, 1.648, 21.978], [6.211, 2.027, 17.532], [6.307, 5.784, 22.27], [4.926, 5.966, 14.485], [4.316, 3.121, 17.66], [6.407, 0.309, 20.228], [6.374, 8.332, 20.019], [2.807, 7.224, 23.794], [1.713, 8.336, 18.342], [6.306, 0.535, 22.267], [9.807, 7.224, 23.793], [7.796, 0.32, 17.926], [2.818, 5.649, 20.146], [4.555, 4.37, 21.787], [0.874, 9.574, 19.73], [8.057, 9.622, 21.782], [2.867, 6.727, 18.424], [4.555, 9.621, 21.784], [7.993, 5.631, 18.256], [2.805, 9.666, 23.742], [2.806, 0.536, 22.268], [1.058, 6.899, 21.979], [9.807, 0.536, 22.267], [6.307, 1.975, 23.792], [6.306, 4.416, 23.744], [6.694, 8.26, 14.934], [9.753, 5.544, 20.131], [8.057, 3.12, 23.368], [4.557, 1.648, 21.979], [10.758, 1.513, 13.606], [4.557, 6.897, 21.982], [8.055, 4.371, 21.785], [2.804, 4.415, 23.745], [8.073, 4.167, 19.678], [9.808, 5.785, 22.269], [7.985, 9.548, 19.627], [9.774, 8.319, 19.566], [6.184, 3.646, 16.216], [4.781, 9.736, 19.666], [4.509, 4.048, 19.698], [9.807, 4.414, 23.741], [2.738, 3.086, 19.823], [8.026, 4.593, 16.187], [6.308, 9.666, 23.741], [0.955, 4.188, 19.665], [9.662, 6.87, 18.093], [4.557, 3.12, 23.369], [9.792, 5.561, 16.384], [8.074, 9.378, 16.208], [2.4, 0.983, 13.958], [5.628, 3.051, 13.706], [1.207, 9.459, 16.457], [1.036, 9.722, 14.269], [2.836, 6.074, 16.558], [3.943, 4.583, 12.998], [6.215, 6.246, 16.54], [9.712, 1.614, 18.047], [1.205, 4.675, 16.281], [9.892, 0.363, 15.963], [2.578, 0.674, 15.96], [9.784, 3.055, 19.782], [7.491, 5.693, 14.391], [7.647, 3.877, 13.044], [7.742, 8.147, 17.963], [2.808, 1.538, 18.058], [3.029, 3.969, 15.046], [1.03, 3.142, 17.72]]}, "run_times": ["melt and quench of 2 cells with the learned potential PET-MAD, 64 runs (164 atoms): 2,868 to 4,470 s each on 4 vCPUs (AMD EPYC, Intel Xeon).", "r²SCAN relaxation in VASP, 128 runs (164 atoms): 917 to 5,126 s each on 16 vCPUs (AMD EPYC, Intel Xeon).", "HSE06 single point in VASP, 4 runs (164 atoms): 1,371 to 2,022 s each on 16 vCPUs (AMD EPYC, Intel Xeon)."]}